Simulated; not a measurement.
{"title": "A matched pair for the selective deposition of Ru: Ru(tmm)(CO)₃, with BuSH as the inhibitor, on Ru(0001) and on hydroxylated Si₃N₄", "precursor": "Ru(tmm)(CO)₃ [tricarbonyl(trimethylenemethane)ruthenium]", "inhibitor": "BuSH [butanethiol]", "co-reactant": "H₂ [hydrogen]", "series": ["Selective deposition: Ru(tmm)(CO)₃ [tricarbonyl(trimethylenemethane)ruthenium], after each inhibitor, on two surfaces. The first is bare Ru(0001), and the second is β-Si₃N₄(0001) with 6.0 OH and 6.0 NH per nm²", "Selective deposition: Ru(tmm)(CO)₃ [tricarbonyl(trimethylenemethane)ruthenium], after BuSH [butanethiol], on two surfaces. The first is bare Ru(0001), and the second is each member in turn"], "method": "Plane-wave PAW DFT, on periodic slabs. Learned potentials quenched any glass and proposed the poses and paths, and r²SCAN+rVV10 refined the lowest, so it gives the structures, bond lengths and charges. The other functionals' energies are single points on those structures, with hybrids only where the slab has a gap. A lower pose or path may exist, and only a few sorts of first reaction were searched. On a layer those were up to three sorts at what is left of the surface, and one attack on the inhibitor.", "known_errors": "Such calculations failed our test of whether they predict a measured selectivity. A kinetic rule, which we fixed beforehand, turned their energies into a call of growth on one surface, on the other, or with no selectivity. It was right for 22 of 50 published cases (44%), where always saying “no selectivity” is right for 25. Of the 25 selective cases it got 6 and had 3 backwards, and it called 9 of the other 25 selective. Where all the functionals agreed it was right for 19 of 38. On 24 further cases it got 11, as does that same guess. This tests the slabs, the energies and that rule together, and says nothing of any one energy's accuracy. The simpler comparisons of rates that are given here weren't tested themselves, and neither they nor the methods' agreement should be read as a forecast of whether or where a film grows. Each surface is one small, ideal patch, which is taken to stay as it is. A rate is that of the most reactive site that was found, however scarce, so a face with few such sites can seem as reactive as one with many. Steps, grain boundaries, dirt, later reactions, the precursor's decomposition in the gas and the growth of nuclei are left out, so a ratio of first steps' rates isn't a film's selectivity. This method's transition states missed our check against measurements: r²SCAN+rVV10 put 18 of 19, mostly of small molecules on silicon and metals, lower against the gas than experiments do, and was off by 0.38 eV on average (76% of their mean size, or 3.7 decades in a rate at 250 °C), and rev-vdW-DF2 by 0.30 eV (59%). A second check judged r²SCAN+rVV10's mean errors by pass marks that we fixed beforehand. Its measurements are mostly of small molecules, and its desorptions mostly of weakly bound ones, near 200 K. The 55 free-energy barriers to desorption from metals were 22% off, mostly too high, which passes, but is no better than guessing one value for all (rev-vdW-DF2 was 30% off, mostly too low, and misses). Without Au and Ag r²SCAN+rVV10's error is 32%, which would miss. The 31 on bare oxides and graphite were 18% off, which passes (rev-vdW-DF2 was 29% off, and misses). The 20 prefactors of desorption were 1.5 decades off, mostly too high, which only just passes, but is no better than guessing one value for all. The 16 free-energy barriers to a first reaction on metals were 26% off, mostly too low, which misses (rev-vdW-DF2 was 26% off, mostly too low, and misses). The 14 free-energy barriers to a layer's decomposition on metals were 51% off, mostly too high, which misses, and is no better than guessing one value for all (rev-vdW-DF2 was 50% off, and misses). The worst was four times too high, in a perfect layer that left its fragments no free site, and 3 more layers gave no value. The 10 chances that a precursor reacts at a collision were 4.2 decades off, too high in 8, which misses, and is no better than guessing one value for all (rev-vdW-DF2 was 4.0 decades off, too high in 8, and misses). About half of those references are our estimates from the dose that saturates a face, whereas the calculation is for its best site. The 12 chances that H₂ or CH₄ reacts at a collision with a metal were 1.6 decades off, too high in 12, which passes (rev-vdW-DF2 was 1.0 decades off, too high in 10, and passes). The 43 full layers' densities were 27% off, which misses. On metals the outcome was right for 42 of 43 molecules that react on heating, and 18 of 27 that leave whole, which misses. Another 5 of its slowest cases hadn't ended. No rate was checked for a precursor of Mo, Ru or Hf, on a native oxide, or for any precursor on a layer. The hydroxylated Si₃N₄ slab isn't in its lowest form. The values here count from the slab as it was prepared, unless they say otherwise.", "definitions": "Energies are electronic ones, in eV, with no zero-point term. A binding energy, a top and a reaction energy count from the surface and the molecule apart, and are negative where they lie lower. A reaction's top is its highest saddle, or what stands in for one, and its products may lie higher still. Its barrier is that top above the whole molecule's bound state, as it's given. No barrier was searched between that state and the gas or a path's start, so the desorption barrier is taken as the binding's size. A reaction's values are those of the site where its path was followed, and its product may lie lower at another. A table of the fastest reaction's rates takes each method's own fastest at each temperature. But on a layer each reaction's way in from the gas was followed too, and gives the top where it's the harder step. A layer's loss counts from the intact layer, with any co-reactant apart. It's that of one of the better-held molecules, so a weaker one may go sooner, and the last ones later. A method that has no value for it is given r²SCAN+rVV10's in the fates. Those and the uptakes are a freshly dosed layer's, before any co-reactant. A star marks what is bound to the surface, and ·H a molecule or ligand that has taken up a hydrogen.", "rates": {"about": "Rates are by transition-state theory, from each named method's energies on r²SCAN+rVV10's structures, with a value for each temperature. The spread is the range of the methods' logarithms. rev-vdW-DF2 and optB88-vdW are close kin, so their agreement shows little. Gases are ideal, with their translation, rigid rotation, symmetry number and spin. Calculated vibrations are r²SCAN+rVV10's harmonic ones, of the whole molecule and of the surface's light atoms that it engages. A small imaginary one counts as real, and any under 50 cm⁻¹ is raised to that. Estimated vibrations come from a rule of ours, which turns a gas's rigid motions into soft vibrations and is fitted to calculated ones, so their prefactors are only typical ones. On 919 calculated states, most of them outside that fit, it misses the free energy's thermal part by 12% on average (about 13-fold in a rate at 280 °C), and by far more with bulky ligands, so it's shifted to match a like calculated state where there is one. For a bulky precursor that is bonded or reacting on an insulator's layer, that shift instead comes from fits of ours to how tightly its structure is held, made on about 4,000 calculated states. With each face left out in turn, they miss those states' thermal part by 5% on average (about threefold in a rate at 250 °C). They're less sure in the most crowded states, and at a top that is no saddle. On a conductor's layer the same fits are used, and are less sure, since they were made on insulators. They're corrected there by half of their mean miss on the clean face, for that precursor or else for others. Every site is taken to cover 0.2 nm², to match the calculated one, to ignore its neighbours and to trap each molecule that strikes it while it's empty. Desorption follows from that by detailed balance. “At once” marks a constant over kT/h, about 10¹³ s⁻¹, where this theory fails and no spread is given. A reaction's rate is how fast an unreacted site is converted for good, if that were its only reaction. A product can fall back until its by-product leaves, or until a further step uses it up, which is assumed to take a second. Only the time that a site spends unreacted is counted, so a rate can exceed that step's. A layer's group that leaves as a molecule counts as lost only once it's in the gas. An H atom that splits off an arriving molecule on a metal is assumed not to return. The rate includes the wait for a molecule, so it can't exceed the collisions, and methods that all reach that limit may still differ on the barrier. Tunnelling, other conformers and a weakly bound molecule's free gliding are left out, so the spread isn't the whole error. These are single steps on an ideal face, and not rates of growth.", "celsius": [150, 250, 350], "pressures_Pa": {"precursor": 10, "inhibitor": 100, "co-reactant": 100}}, "surfaces": {"Ru(0001)": {"is": "bare Ru(0001)", "work_function_eV": {"r²SCAN+rVV10": 5.15}}, "hydroxylated Si₃N₄": {"is": "β-Si₃N₄(0001) with 6.0 OH and 6.0 NH per nm²", "note": "The crystal's own narrow channels run straight through the slab, to its held back. Its lowest empty level lies at its back.", "slab's_band_edges_from_the_vacuum_eV": {"r²SCAN+rVV10": {"highest_filled": -6.61, "lowest_empty": -1.92}, "HSE06-D3(BJ)": {"highest_filled": -7.25, "lowest_empty": -2.17}}}}, "precursor_on_the_clean_surfaces": {"Ru(0001)": {"cell": "1.01 nm², 64 atoms before the gas, 3×3 k-points and 540 eV", "doubts": ["Some of these results are doubtful; see the notes after them."], "whole_molecule": {"held_by": "10 bonds between its C and the face's Ru, 3 bonds between its Ru and the face's Ru and 1 bond between its O and the face's Ru", "shortest_distances_Å": {"its C to the face's Ru": 2.0, "its Ru to the face's Ru": 2.66, "its O to the face's Ru": 2.19}, "its_most_stretched_bond": "Ru–C, by 61%", "bader_charge_of_the_bound_molecule_e": -1.39, "binding_energy_eV": {"r²SCAN+rVV10": -4.17, "rev-vdW-DF2": -3.54, "optB88-vdW": -3.2, "spread": "0.97 eV (23%)"}, "vibrations": "calculated", "desorption": {"log10_prefactor_per_second_at_250_C": 18.9, "log10_rate_constant_per_second": {"r²SCAN+rVV10": [-32.3, -22.5, -15.8], "rev-vdW-DF2": [-24.7, -16.3, -10.7], "optB88-vdW": [-20.7, -13.1, -8.0], "spread": [11.6, 9.4, 7.8]}}}, "fastest_reaction_by_r²SCAN+rVV10_at_250_C": {"equation": "Ru(tmm)(CO)₃ → C₇H₅O₃Ru* + H*, by C–H scission", "doubts": ["Its top is the highest structure on the lowest way through all that DFT's search calculated, and may be no true saddle.", "Some of these results are doubtful; see the notes after them."], "sort": "scission of one of its C–H bonds", "lengths_at_its_top_Å": {"C–H, parting": 1.57}, "bader_charge_of_the_gas's_atoms_at_its_end_e": -1.74, "reaction_energy_eV": {"r²SCAN+rVV10": -4.55, "rev-vdW-DF2": -3.88, "optB88-vdW": -3.49, "spread": "1.06 eV (23%)"}, "vibrations": "calculated", "log10_prefactor_per_second_at_250_C": 13.1, "notes_on_the_results": {"doubts": ["An approximate top stands in for its transition state, so its rate is rough."]}}, "other_reactions": [{"equation": "Ru(tmm)(CO)₃ → Ru(tmm)(CO)₂* + CO*", "doubts": ["Some of these results are doubtful; see the notes after them."], "r²SCAN+rVV10": {"reaction_energy_eV": -4.26}, "notes_on_the_results": {"doubts": ["At 250 °C its product mostly falls back.", "Its top has no imaginary vibration among the atoms that were moved, so it's very flat, or needs more of the face to move.", "Its reaction energy is that of a lower form of the product, to which no way was calculated."]}}], "notes_on_the_results": {"doubts": ["The bound molecule has a bond far longer than in the gas (Ru–C, by 61%), so it's only loosely called whole. Its binding, and the barriers that count from it, are those of a molecule that has already opened or partly come apart."]}}, "hydroxylated Si₃N₄": {"cell": "1.50 nm², 150 atoms before the gas, 1×1 k-points and 540 eV", "whole_molecule": {"held_by": "no bond or hydrogen bond, going by distances", "shortest_distances_Å": {"its O to the face's H": 2.45}, "bader_charge_of_the_bound_molecule_e": -0.01, "binding_energy_eV": {"r²SCAN+rVV10": -0.66, "rev-vdW-DF2": -0.5, "optB88-vdW": -0.7, "HSE06-D3(BJ)": -0.64, "ωB97M-V": -0.71, "spread": "0.21 eV (32%)"}, "vibrations": "calculated", "desorption": {"log10_prefactor_per_second_at_250_C": 17.3, "log10_rate_constant_per_second": {"r²SCAN+rVV10": [10.7, 12.0, 12.8], "rev-vdW-DF2": [12.6, "at once", "at once"], "optB88-vdW": [10.2, 11.6, 12.5], "HSE06-D3(BJ)": [11.0, 12.2, 13.0], "ωB97M-V": [10.2, 11.6, 12.5], "spread": [2.4, null, null]}}}, "fastest_reaction_by_r²SCAN+rVV10_at_250_C": {"equation": "O–H* + Ru(tmm)(CO)₃ → O–Ru(CO)₃(tmm·H)*", "doubts": ["Some of these results are doubtful; see the notes after them."], "sort": "addition of the face's O–H to its tmm ligand and its Ru", "lengths_at_its_top_Å": {"O–H, parting": 1.52, "H–C, forming": 1.27, "Ru–O, forming": 3.11}, "bader_charge_of_the_gas's_atoms_at_its_end_e": 0.7, "reaction_energy_eV": {"r²SCAN+rVV10": -0.9, "rev-vdW-DF2": -0.72, "optB88-vdW": -1.0, "HSE06-D3(BJ)": -0.86, "ωB97M-V": -0.98, "spread": "0.28 eV (31%)"}, "vibrations": "calculated", "log10_prefactor_per_second_at_250_C": 12.6, "notes_on_the_results": {"doubts": ["A path with a saddle 0.35 eV lower was passed over, for its poorer product or its other stages.", "Its reaction energy is that of a lower form of the product, to which no way was calculated."]}}, "other_reactions": [{"equation": "Ru(tmm)(CO)₃ → Ru(tmm)(CO)₂* + CO", "r²SCAN+rVV10": {"reaction_energy_with_the_by_product_in_the_gas_eV": 0.86}}]}}, "inhibitor_on_the_clean_surfaces": {"Ru(0001)": {"cell": "1.01 nm², 64 atoms before the gas, 3×3 k-points and 510 eV", "whole_molecule": {"held_by": "2 bonds between its S and the face's Ru", "shortest_distances_Å": {"its S to the face's Ru": 2.3}, "bader_charge_of_the_bound_molecule_e": -0.01, "binding_energy_eV": {"r²SCAN+rVV10": -2.08, "rev-vdW-DF2": -1.77, "optB88-vdW": -1.71, "spread": "0.37 eV (18%)"}, "vibrations": "calculated", "desorption": {"log10_prefactor_per_second_at_250_C": 18.3, "log10_rate_constant_per_second": {"r²SCAN+rVV10": [-5.8, -1.2, 1.9], "rev-vdW-DF2": [-2.1, 1.8, 4.5], "optB88-vdW": [-1.4, 2.4, 4.9], "spread": [4.4, 3.6, 3.0]}}}, "fastest_reaction_by_r²SCAN+rVV10_at_250_C": {"equation": "BuSH → SBu* + H*, by S–H scission", "sort": "scission of its S–H bond", "lengths_at_its_top_Å": {"S–H, parting": 1.4}, "bader_charge_of_the_gas's_atoms_at_its_end_e": -0.54, "reaction_energy_eV": {"r²SCAN+rVV10": -3.55, "rev-vdW-DF2": -3.14, "optB88-vdW": -3.02, "spread": "0.53 eV (15%)"}, "vibrations": "calculated", "log10_prefactor_per_second_at_250_C": 12.3}, "other_reactions": [{"equation": "BuSH → C₄H₉S* + H*, by C–H scission", "doubts": ["Some of these results are doubtful; see the notes after them."], "r²SCAN+rVV10": {"reaction_energy_eV": -2.51}, "notes_on_the_results": {"doubts": ["Its reaction energy is that of a lower form of the product, to which no way was calculated."]}}]}, "hydroxylated Si₃N₄": {"cell": "1.50 nm², 150 atoms before the gas, 1×1 k-points and 540 eV", "whole_molecule": {"held_by": "1 hydrogen bond between its S and the face's H", "shortest_distances_Å": {"its S to the face's H": 2.36}, "bader_charge_of_the_bound_molecule_e": 0.05, "binding_energy_eV": {"r²SCAN+rVV10": -0.62, "rev-vdW-DF2": -0.54, "optB88-vdW": -0.71, "HSE06-D3(BJ)": -0.64, "ωB97M-V": -0.65, "spread": "0.17 eV (27%)"}, "vibrations": "calculated", "desorption": {"log10_prefactor_per_second_at_250_C": 17.0, "log10_rate_constant_per_second": {"r²SCAN+rVV10": [11.0, 12.1, 12.9], "rev-vdW-DF2": [11.9, 12.9, "at once"], "optB88-vdW": [9.9, 11.2, 12.2], "HSE06-D3(BJ)": [10.7, 11.9, 12.7], "ωB97M-V": [10.6, 11.9, 12.7], "spread": [2.0, 1.7, null]}}}, "fastest_reaction_by_r²SCAN+rVV10_at_250_C": {"equation": "OH* + BuSH → SBu* + H₂O", "sort": "condensation of its S–H with the face's O–H group", "lengths_at_its_top_Å": {"S–H, parting": 1.95, "Si–O, parting": 1.85, "H–O, forming": 1.02, "Si–S, forming": 2.78}, "reaction_energy_with_the_by_product_in_the_gas_eV": {"r²SCAN+rVV10": 0.8, "rev-vdW-DF2": 0.76, "optB88-vdW": 0.66, "HSE06-D3(BJ)": 0.6, "ωB97M-V": 0.73, "spread": "0.20 eV (25%)"}, "the_same_with_the_product_settled_to_a_lower_form_which_the_rates_do_not_use_eV": {"r²SCAN+rVV10": 0.4, "rev-vdW-DF2": 0.33, "optB88-vdW": 0.26, "HSE06-D3(BJ)": 0.19, "ωB97M-V": 0.34, "spread": "0.21 eV (53%)"}, "desorption_barrier_of_the_by_product_eV": {"r²SCAN+rVV10": 0.49, "rev-vdW-DF2": 0.44, "optB88-vdW": 0.48, "HSE06-D3(BJ)": 0.43, "ωB97M-V": 0.43, "spread": "0.06 eV (12%)"}, "vibrations": "calculated", "log10_prefactor_per_second_at_250_C": 11.1}, "other_reactions": [{"equation": "BuSH → SBu* + H*, by S–H scission, opening one of the face's Si–N bonds", "doubts": ["Some of these results are doubtful; see the notes after them."], "r²SCAN+rVV10": {"reaction_energy_eV": 1.03}, "notes_on_the_results": {"doubts": ["At 250 °C its product mostly falls back.", "A stretch of its way has no located saddle, and a higher one may lie there.", "One of its bonds parts where no saddle was located, so its saddle is that of another stage.", "A path with a saddle 0.13 eV lower was passed over, for its poorer product or its other stages."]}}]}}, "inhibitor_layers": {"Ru(0001)": {"form": "a layer of C₄H₉S from BuSH, held by S–Ru bonds (BuSH → C₄H₉S* + ½ H₂)", "molecules_in_the_cell": 9, "molecules_per_nm2": 5.7, "height_Å": 7.7, "bonds_to_the_face": {"S–Ru": {"for_each_molecule": 2.8, "mean_Å": 2.37}}, "share_of_the_face_hidden_from_above": 0.99, "widest_opening_from_above_Å": 0.2, "widest_opening_with_one_missing_Å": 2.3, "energy_of_adding_the_first_eV": {"r²SCAN+rVV10": -2.93, "rev-vdW-DF2": -2.64, "optB88-vdW": -2.6, "spread": "0.33 eV (11%)"}, "loss_by_heat": {"equation": "C₄H₉S* → C₄H₉* + S*", "doubts": ["Some of these results are doubtful; see the notes after them."], "reaction_energy_eV": {"r²SCAN+rVV10": 0.16, "rev-vdW-DF2": 0.11, "optB88-vdW": 0.09, "spread": "0.07 eV (44%)"}, "vibrations": "calculated and estimated", "log10_rate_of_crossing_its_top_per_molecule_per_second": {"r²SCAN+rVV10": [4.7, 6.3, 7.4], "rev-vdW-DF2": [5.4, 6.8, 7.8], "optB88-vdW": [5.0, 6.5, 7.6], "spread": [0.7, 0.5, 0.4]}, "notes_on_the_results": {"doubts": ["By r²SCAN+rVV10 at 250 °C its product mostly falls back, so its rate of crossing is an upper limit on its decomposing by this path.", "In C₄H₉S* → C₄H₉* + S* nothing was followed to the gas. Its products were reached by no joined path, and may still lie far above their lowest places. So the molecule may decompose nearly as fast as it crosses that top.", "Its reaction energy is that of a lower form of the product, to which no way was calculated.", "The layer is crowded, in that its weakest molecule gains 1.0 eV less than a lone one in r²SCAN+rVV10. Any one molecule's loss can relieve that, so a fast loss may only thin the layer.", "Some states of C₄H₉S* → C₄H₈ + SH* were found at another of the layer's molecules than its first path, so the atoms that are listed for those may be a bystander's."]}}, "loss_by_H₂": {"equation": "C₄H₉S* + H₂ → BuSH + H*", "doubts": ["Some of these results are doubtful; see the notes after them."], "note": "In r²SCAN+rVV10 its top is crossed far faster than this, and the rate is set by the escape of what leaves.", "reaction_energy_with_the_by_product_adsorbed_eV": {"r²SCAN+rVV10": 0.46, "rev-vdW-DF2": 0.58, "optB88-vdW": 0.65, "spread": "0.19 eV (41%)"}, "reaction_energy_with_the_by_product_in_the_gas_eV": {"r²SCAN+rVV10": 1.57, "rev-vdW-DF2": 1.49, "optB88-vdW": 1.74, "spread": "0.25 eV (16%)"}, "vibrations": "calculated", "log10_rate_per_molecule_per_second": {"r²SCAN+rVV10": [-9.5, -5.2, -2.9], "rev-vdW-DF2": [-7.8, -4.5, -2.4], "optB88-vdW": [-10.8, -6.9, -4.3], "spread": [3.0, 2.4, 1.9]}, "notes_on_the_results": {"doubts": ["Another proposed path, which might be lower, came to nothing in DFT.", "A stretch of its way has no located saddle, and a higher one may lie there.", "Its saddle is very loose, or another motion's.", "This is of H₂'s binding. No bound state of the whole molecule was found.", "The layer is crowded, in that its weakest molecule gains 1.0 eV less than a lone one in r²SCAN+rVV10. Any one molecule's loss can relieve that, so a fast loss may only thin the layer."]}}}, "hydroxylated Si₃N₄": {"no_layer": "No layer was built, since by r²SCAN+rVV10 the whole molecule leaves within a second even at 100 °C, and no reaction that was found would leave a lasting product within an hour at 1 kPa and up to 400 °C."}}, "precursor_on_a_full_layer": {"Ru(0001)": {"note": "These take the layer as given, though r²SCAN+rVV10 doesn't show it to stay at 150 or 250 or 350 °C.", "whole_molecule": {"held_by": "no bond or hydrogen bond, going by distances", "shortest_distances_Å": {"its C to an inhibitor's H": 2.79}, "height_of_its_Ru_above_the_undisturbed_layer's_highest_heavy_atom_Å": 3.1, "bader_charge_of_the_bound_molecule_e": -0.01, "binding_energy_eV": {"r²SCAN+rVV10": -0.4, "rev-vdW-DF2": -0.31, "optB88-vdW": -0.5, "spread": "0.19 eV (48%)"}, "vibrations": "estimated", "desorption": {"log10_rate_constant_per_second": {"r²SCAN+rVV10": ["at once", "at once", "at once"], "rev-vdW-DF2": ["at once", "at once", "at once"], "optB88-vdW": [12.9, "at once", "at once"]}}}}}, "precursor_on_a_layer_with_one_molecule_missing": {"Ru(0001)": {"note": "These take the layer as given, though r²SCAN+rVV10 doesn't show it to stay at 150 or 250 or 350 °C.", "not_searched": ["The products of scission of its Ru–CO bond didn't keep their bonds as DFT relaxed them."], "whole_molecule": {"held_by": "no bond or hydrogen bond, going by distances", "shortest_distances_Å": {"its H to an inhibitor's H": 2.17}, "height_of_its_Ru_above_the_undisturbed_layer's_highest_heavy_atom_Å": 2.1, "bader_charge_of_the_bound_molecule_e": -0.01, "binding_energy_eV": {"r²SCAN+rVV10": -0.52, "rev-vdW-DF2": -0.46, "optB88-vdW": -0.69, "spread": "0.23 eV (44%)"}, "vibrations": "estimated", "desorption": {"log10_rate_constant_per_second": {"r²SCAN+rVV10": [12.7, "at once", "at once"], "rev-vdW-DF2": ["at once", "at once", "at once"], "optB88-vdW": [10.6, 12.0, 12.8]}}}, "fastest_reaction_by_r²SCAN+rVV10_at_250_C": {"equation": "Ru(tmm)(CO)₃ → C₇H₅O₃Ru* + H*, by C–H scission", "doubts": ["Some of these results are doubtful; see the notes after them."], "sort": "scission of one of its C–H bonds", "lengths_at_its_top_Å": {"C–H, parting": 1.51}, "reaction_energy_eV": {"r²SCAN+rVV10": -0.26, "rev-vdW-DF2": 0.15, "optB88-vdW": -0.02, "spread": "0.41 eV (158%)"}, "vibrations": "estimated", "log10_prefactor_per_second_at_250_C": 11.2, "notes_on_the_results": {"doubts": ["By r²SCAN+rVV10 at 250 °C its H could return within a second, so its rate holds only if that H is carried off.", "Its saddle wasn't followed down to the reactants and the products."]}}, "other_reactions": [{"doubts": ["Some of these results are doubtful; see the notes after them."], "r²SCAN+rVV10": {"reaction_energy_with_the_by_product_in_the_gas_eV": 0.19}, "notes_on_the_results": {"doubts": ["Its top is a constrained structure, and no saddle.", "Its top is a structure with its bonds held at the far end of the learned potential's path, which was still rising there.", "The path was still rising at its top, so the true one may be higher, unless that rise was only the springs' strain.", "In the learned potential its products didn't keep the equation's bonds while they lay together on the surface, so only their energy apart is given.", "Other bonds changed too, or an inhibitor was pushed up, and the energies include that."]}}]}}, "comparison": {"about": "These are calculated steps on ideal slabs, and no forecast of whether or where a film grows, even where the methods agree. A rule that we built on such steps called 22 of 50 published cases of selective deposition rightly (44%), where always saying “no selectivity” gets 25. What follows comes from the same states as the rates above. The precursor's uptake is how often an empty site gains it for at least a second. Where the bound molecule stays that long, every collision is assumed to count, less any that a calculated saddle before that state turns back. Otherwise it's the collisions times the chance of its likeliest reaction that leaves its central atom there. It has a range where a product can fall back or carry that atom off, or where the whole molecule, if it ignored its neighbours, would fill most sites but leaves within a second, as the further step that uses that state up takes a second or no time. Where r²SCAN+rVV10 has a by-product leave within that second, its calculated exit is the further step, and gives no range. By our own criterion the inhibitor stays where a lone molecule takes the layer's form within 100 s at 100 Pa, and then can't return to the gas within a second. A form that loses an H to a metal, or an acidic one to a bare metallic nitride's N or a metal's adsorbed O (whose hop to the metal is assumed), stays instead unless it's over 0.2 eV uphill in free energy, with that H adsorbed or gone as H₂ at 0.1 Pa, and always where we lack the H's energy. The layer is then taken to be complete, unless heat removes one of its molecules, or takes one over the top of a scission on a metal (other than a β hydrogen's), within a second, which may only thin it, and the precursor then has no rate. Nor has it where a form that wouldn't last crosses such a top, or loses one of two fragments other than H, sooner than it returns to the gas. Otherwise, where no form stays the surface is taken to be clean, though a few molecules may still break there, and where only another form does, whose layer wasn't calculated, the precursor has no rate. A layer is full by our own cut-off on what a further molecule gains, and a missing molecule's site is as it was before the inhibitor came. Further bonds, cross-links and reactions of a molecule's leftover ligands are left out, and only a few sorts of loss were searched. A form that has given off a by-product is assumed not to return, though on a hydroxylated oxide it might, by taking a neighbouring OH's proton.", "the_inhibitor's_fate": {"Ru(0001)": {"r²SCAN+rVV10": ["thins or decomposes", "thins or decomposes", "thins or decomposes"], "rev-vdW-DF2": ["thins or decomposes", "thins or decomposes", "thins or decomposes"], "optB88-vdW": ["thins or decomposes", "thins or decomposes", "thins or decomposes"]}, "hydroxylated Si₃N₄": {"r²SCAN+rVV10": ["reacts too slowly to stay", "reacts too slowly to stay", "reacts too slowly to stay"], "rev-vdW-DF2": ["reacts too slowly to stay", "reacts too slowly to stay", "reacts too slowly to stay"], "optB88-vdW": ["reacts too slowly to stay", "reacts too slowly to stay", "reacts too slowly to stay"], "HSE06-D3(BJ)": ["reacts too slowly to stay", "reacts too slowly to stay", "reacts too slowly to stay"], "ωB97M-V": ["reacts too slowly to stay", "reacts too slowly to stay", "reacts too slowly to stay"]}}, "log10_of_the_precursor's_uptake_on_Ru(0001)_over_that_on_hydroxylated Si₃N₄": {"without the inhibitor": {"r²SCAN+rVV10": [14.7, 12.8, 11.8], "rev-vdW-DF2": [14.9, 13.0, "11.6 to 13.1"], "optB88-vdW": [12.8, 11.3, 10.9], "spread": [2.1, 1.7, 2.2]}}, "at_250_C": {"the inhibitor": "By r²SCAN+rVV10, on Ru(0001) the inhibitor thins or decomposes, and on hydroxylated Si₃N₄ it reacts too slowly to stay. On Ru(0001) heat breaks up a better-held molecule of the layer in very roughly 10^-6 s (C₄H₉S* → C₄H₉* + S*, +0.2 eV), though its fragments may rejoin. What that leaves can differ from the calculated gap.", "without the inhibitor": "By r²SCAN+rVV10, on Ru(0001) the precursor binds by 4.2 eV and stays, and is assumed to be taken up at every collision, which is an upper limit, as any barrier on its way in is left out. On Ru(0001) its bound state already has a bond far longer than in the gas, and so is partly reacted. On hydroxylated Si₃N₄ the precursor is taken up by reacting (O–H* + Ru(tmm)(CO)₃ → O–Ru(CO)₃(tmm·H)*), at about 10^-9 s⁻¹. On hydroxylated Si₃N₄ that reaction may have an easier way than the one that is given, so the rate may be too low. Its calculated uptake is at least tenfold faster on Ru(0001) by all 3 methods."}}, "run_times": {"about": "Measured hours of all the calculations that this pair draws on, most of which other records share. A card is a GPU.", "programs": ["dft", "dft", "PET-MAD-S 1.6.0", "dft-python", "simple-dftd3 1.7"], "r²SCAN+rVV10": {"core_hours": 2096.69}, "rev-vdW-DF2": {"core_hours": 304.38}, "optB88-vdW": {"core_hours": 306.4}, "HSE06-D3(BJ)": {"core_hours": 1.23, "card_hours": 0.1}, "ωB97M-V": {"core_hours": 6.0, "card_hours": 0.21}, "searches, and other runs": {"core_hours": 1073.12, "card_hours": 0.31}}}